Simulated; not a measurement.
{"formula": "BaCaMgSbP", "space_group": "Cmc2_1", "property": "point defect", "of": {"defect": "Ca vacancy"}, "method": {"name": "r²SCAN+rVV10 supercell at one k-point, searched from several starting structures in PBEsol, corrected for its size, and set against HSE06's band edges", "program": "VASP 6.6.1, with our DFT code for the band edges and the permittivity, and pydefect 0.10.1 for the correction"}, "notes": ["Charges from +4 to −2 were calculated, in a supercell of 50 atoms whose images lie 11.8 Å apart. There, at one mean-value k-point, away from Γ, VASP relaxed 31 defect structures with PBEsol, and then, with r²SCAN+rVV10, the best at each charge that the defect held. A relaxation stops, often at its first step in the second functional, once it is predicted to gain under 4 meV more in the first or 8 meV in the second, and that gain is counted. One that runs out of steps may have up to 50 meV left. The size correction (after Kumagai and Oba) uses a static permittivity of 13.8 to 16.6 by axis.", "The remaining notes are on the crystal's structure and ground state.", "Without spin–orbit coupling, a narrow gap in r²SCAN+rVV10 of a compound of Sb, Te, Hg or Tl can be too wide as well as too narrow."], "caution": "Some of these results are doubtful; see the notes after them.", "structure": {"cell": {"a": 4.514, "b": 17.364, "c": 7.668}, "sites": [["Ba", "4a", 0, 0.2166, 0], ["Ca", "4a", 0, 0.0333, 0.3654], ["Mg", "4a", 0, 0.4073, 0.1951], ["Sb", "4a", 0, 0.4344, 0.5741], ["P", "4a", 0, 0.1574, 0.6087]], "relaxed_in": "r²SCAN+rVV10", "starting_structure": "a calculated one from the Open Quantum Materials Database"}, "values": {"host_band_gap_eV": 1.3, "stable_charges": [2, 0, -2], "further_charges_may_be_stable": true, "transition_levels": [{"charges": "+2/0", "above_valence_band_eV": 0.13, "below_conduction_band_eV": 1.16}, {"charges": "0/-2", "above_valence_band_eV": 0.22, "below_conduction_band_eV": 1.07}], "formation_energy_with_fermi_level_at_valence_band_top_eV": {"+3": 3.61, "+2": 3.31, "+1": 4.01, "0": 3.58, "-2": 4.03}, "formation_energy_with_fermi_level_in_mid_gap_eV": 2.73, "growth_for_these_energies": {"favours_the_defect": "most", "chemical_potentials_from_elements_at_0_K_eV": {"Ca": -1.23}, "in_equilibrium_with": ["the phases into which the crystal would decompose, in its place", "solid BaCaMgP₂ from OQMD", "solid BaCaMgSb₂ (structure by analogy)", "solid Ba₅Sb₄ from the Materials Project", "solid BaCa₂Sb₂ (structure by analogy)", "solid CaMg₂P₂ (structure by analogy)"]}, "opposite_growth": {"chemical_potentials_from_elements_at_0_K_eV": {"Ca": -0.58}, "in_equilibrium_with": ["the phases into which the crystal would decompose, in its place", "elemental Mg", "solid BaCaMgSb₂ (structure by analogy)", "solid BaCa₂Sb₂ (structure by analogy)"], "adds_to_formation_energy_eV": 0.65}}, "ground_state": {"method": "r²SCAN+rVV10", "program": "our DFT code", "energy_above_hull_meV_per_atom": 21, "magnetic_order": "none"}, "notes_on_the_results": {"notes": ["Aligned by the mean electrostatic potential, HSE06's valence-band top lies 0.21 eV below r²SCAN+rVV10's, and its conduction-band bottom 0.09 eV above r²SCAN+rVV10's, whose gap is 1.00 eV with the supercell's settings. These values leave out spin–orbit coupling, which narrows the ground state's gap by 0.08 eV. Unless it is said below, a deep level stays put while those edges move, so its depth changes by that edge's shift.", "The level (+2/0) takes more than one electron at once (negative U), and there the charge +1 lies 0.57 eV higher. The level (0/−2) takes more than one electron at once, but there the charge −1 lies 0.08 eV higher by a hydrogen-like estimate, so near that a negative U isn't shown.", "At a charge of −2, its nearest P (at first 2.85 Å away) moves about 0.15 Å outwards, its 4 nearest Sb (at first 3.22 to 3.26 Å away) move about 0.05 Å outwards, and its 2 nearest Mg (at first 3.40 Å away) move about 0.2 Å inwards. At a charge of 0, its nearest P (at first 2.85 Å away) moves about 0.1 Å outwards, its 4 nearest Sb (at first 3.22 to 3.26 Å away) move by up to 0.2 Å outwards and 0.4 Å inwards, and its 2 nearest Mg (at first 3.40 Å away) move about 0.3 Å inwards, and two Sb have formed a bond of 3.17 Å. At a charge of +2, one Sb atom nearby moves 2.7 Å, into the empty site, and then has 1 P at 2.62 Å, 1 Mg at 3.14 Å and 2 Sb at 3.22 to 3.31 Å.", "At a charge of +4 it or the atoms near it can rearrange, but the best such structure that was found misses being stable by 0.75 eV where it comes nearest: one Sb atom nearby moves 3.4 Å, into the empty site, and then has 1 P at 2.61 Å and 3 Sb at 2.95 to 3.38 Å.", "These energies put the crystal 21 meV per atom above its competing phases of other formulas, which is within the functional's error, so it is taken as level with them, which narrows the chemical potentials' range or fixes them.", "At a charge of 0 or above, the vacancy's holes can bond the anions around it in many ways. So further starting structures brought those anions together, or moved one towards the empty site. The most promising new structures, if any, were also relaxed in r²SCAN+rVV10, and count where it finds them clearly lower. A still lower one isn't ruled out. That near the valence-band top, and at so high a charge, (+2/0) may not lie in the gap at all, given the error of the correction for the cell's size.", "These numbers aren't settled, and are only for information. With the Fermi level at the valence-band top, the formation energy came out at 4.06 eV at a charge of +4.", "At a charge of +3, where it isn't stable, the last carriers may be the band's own, which only so small a cell holds near the defect. The level (+2/0) lies inside r²SCAN's own valence band, and would leave the gap if it moved with that edge to HSE06's. At a charge of +2 it has in effect become Sb on Ca's site beside a vacancy of Sb. No barrier to that change was calculated, so a plain vacancy may persist, with other levels. Only the nearest neighbours are listed, so longer bonds may be left out."], "on_the_method": {"known_error": "This sort of defect wasn't checked systematically, but donors' levels deeper than 0.1 eV were 0.4 eV from measured ones on average, and anion vacancies' 0.6 eV; formation energies were 0.5 eV off for Schottky and Frenkel pairs, nearly all in halides, and a like calculation of neutral oxygen vacancies was 0.8 eV off."}}, "run_times": {"this_property": ["Our DFT code, r²SCAN single point, 2 runs (10 atoms): 9 s (36 k-points) and 18 s (160 k-points) on 4 vCPUs (AMD EPYC).", "Our DFT code, r²SCAN single point with band energies, 2 runs (10 atoms, 36 k-points): 15 s (bands at 17 k-points) and 26 s (bands at 62 k-points) on 4 vCPUs (AMD EPYC).", "Our DFT code, HSE06 single point with band energies (10 atoms, 48 k-points, bands at 1 k-point): 1.9 min on 16 vCPUs (Intel Xeon).", "Our DFT code, r²SCAN single point with band energies (10 atoms, 80 k-points, bands at 4 k-points): 23 s on 4 vCPUs (Intel Xeon).", "Our DFT code, r²SCAN DFPT Γ-point phonons, permittivity and Born charges with their ground state (10 atoms, 80 k-points, 270-point k-mesh for the density and further k-points of its own for the field's response): 2.5 min on 16 vCPUs (Intel Xeon).", "pydefect, finite-size charge corrections, 30 runs: 2 to 3 s each on 4 vCPUs (AMD EPYC), summing to 75 s.", "Its runs, timed or not, include those on the perfect crystal, and any on an element, but not those behind its hull of competing phases."]}}